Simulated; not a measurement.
{"formula": "SrNi4Au8", "space_group": "I4/mmm", "property": "relaxed structure and formation energy", "method": {"name": "r²SCAN", "program": "dft", "known_error": "On magnetic metals in our tests, it missed measured formation enthalpies by 0.08 eV per atom and volumes by 2% on average. Its competing phases and elements may have used any of our builds. Put on one zero, their energies agreed within 0.13 meV per atom in nine of ten, but about one magnetic run in fifty ended in another state."}, "notes": ["A learned potential took the relaxation's first steps, and DFT finished it. No distortion of lower symmetry was looked for, except any that an order of spins or orbitals brings, so the crystal may be unstable against one.", "The values with spin–orbit coupling rest on a further run, with no atom moved and the spins started along c. All the others leave it out.", "The hull is built from a list of measured and predicted phases of these elements, in the same method. Most of those were relaxed by a learned potential and then loosely by DFT, which in a few left the potential's cell as it was.", "In our tests the cohesive energies of 22 transition metals missed by 0.4 eV per atom on average, and a compound carries its elements' errors in proportion.", "The states at the Fermi level are averaged over about 0.1 eV.", "A label such as Au1 counts that element's sites, in the structure's order.", "The formation energy is relative to fcc Sr (ferromagnetic in r²SCAN, unlike the real metal; the moments lower that metal by about 8 meV per Sr atom), ferromagnetic fcc Ni and fcc Au.", "Our list of phases has no other structure of this formula, so none was compared."], "caution": "Some of these results are doubtful; see the notes after them.", "structure": {"cell": {"a": 9.103, "c": 5.231}, "sites": [["Sr", "2a", 0, 0, 0], ["Ni", "8f", 0.25, 0.25, 0.25], ["Au", "8i", 0.3381, 0, 0], ["Au", "8j", 0.2773, 0.5, 0]], "relaxed_in": "r²SCAN", "before_relaxation": {"source": "a guess, made by putting other elements into a known structure and scaling its cell", "space_group": "I4/mmm", "cell": {"a": 9.046, "c": 5.419}, "sites": [["Sr", "2a", 0, 0, 0], ["Ni", "8f", 0.25, 0.25, 0.25], ["Au", "8i", 0.3426, 0, 0], ["Au", "8j", 0.2785, 0.5, 0]]}}, "values": {"formation_energy_eV_per_atom": -0.15, "energy_above_hull_meV_per_atom": 72, "cohesive_energy_eV_per_atom": 3.83, "band_gap_eV": 0.0, "states_at_fermi_level_per_eV_per_atom": 0.55, "unenhanced_sommerfeld_coefficient_mJ_per_K2_per_mol_of_atoms": 1.3, "density_g_per_cm3": 14.54, "volume_Å3_per_atom": 16.67, "magnetic_order": "antiferromagnetic", "kind_of_order_is_decided_in_this_method": true, "net_moment_μB_per_formula_unit": 0.0, "formation_energy_with_spin_orbit_eV_per_atom": -0.159, "band_gap_with_spin_orbit_eV": 0.0, "states_at_fermi_level_with_spin_orbit_per_eV_per_atom": 0.58, "dimensions_of_bonding": 3, "is_polar": false, "nearest_neighbours_Å": {"Ni–Ni": 2.62, "Ni–Au": 2.64, "Sr–Au": 3.08}, "neighbours": {"Sr": "12 Au (4 at 3.08 and 8 at 3.31 Å) and 8 Ni at 3.47 Å", "Ni": "2 Ni at 2.62 Å, 8 Au (4 at 2.64 and 4 at 2.74 Å) and 2 Sr at 3.47 Å [icosahedron]", "Au1": "4 Ni at 2.74 Å, 9 Au (5 at 2.82 to 2.95 and 4 at 3.34 Å) and 1 Sr at 3.08 Å", "Au2": "4 Ni at 2.64 Å, 6 Au (2 at 2.82, 2 at 2.87 and 2 at 2.92 Å) and 2 Sr at 3.31 Å [distorted icosahedron]"}, "lowest_mixture_of_other_formulas": [{"formula": "SrAu5", "space_group": "P6/mmm", "share_of_atoms": 0.462, "formation_energy_eV_per_atom": -0.482, "structure_is_from": "the Materials Project"}, {"formula": "Ni", "share_of_atoms": 0.308}, {"formula": "Au", "share_of_atoms": 0.231}], "energy_above_that_mixture_meV_per_atom": 72}, "notes_on_the_results": {"notes": ["DFT often gives a metal weak moments that the real one lacks, so this one's may not be real."]}, "run_times": {"relaxation_and_ground_state": ["The learned potential PET-OMat, first guess at the structure, which DFT may not use (13 atoms): 10 s on 4 vCPUs (AMD EPYC).", "r²SCAN single point, 5 runs (13 atoms): from 15 s (160 k-points, light settings) to 49 s (160 k-points, spin-polarised, light settings) on 4 vCPUs (Intel Xeon), summing to 2.4 min.", "r²SCAN single point, 9 runs (spin-polarised): from 22 s (13 atoms, 500 k-points) to 4.2 min (26 atoms, 96 k-points, light settings) on 16 vCPUs (Intel Xeon), summing to 11 min.", "r²SCAN relaxation, 4 runs (spin-polarised): from 21 s (13 atoms, 160 k-points, 5 steps) to 2.2 min (26 atoms, 80 k-points, 5 steps) on 16 vCPUs (Intel Xeon), summing to 3.6 min.", "r²SCAN single point, 2 runs (spin-polarised, light settings): 60 s (26 atoms, 80 k-points) and 2.0 min (13 atoms, 160 k-points) on 16 vCPUs (Intel Xeon).", "r²SCAN single point with band energies (26 atoms, 250 k-points, bands at 120 k-points, spin-polarised): 5.1 min on 16 vCPUs (Intel Xeon).", "r²SCAN single point with density of states (26 atoms, 54 k-points, 432-point k-mesh for the density of states, spin-polarised): 2.1 min on 16 vCPUs (Intel Xeon).", "r²SCAN+SOC single point with density of states (26 atoms, 54 k-points, 432-point k-mesh for the density of states): 7.1 min on 16 vCPUs (Intel Xeon).", "Together these used 8.7 vCPU-hours."]}}